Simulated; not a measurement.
{"formula": "C11H14AuCl4NOS", "space_group": "P-1", "property": "effective masses", "method": {"name": "r²SCAN+rVV10 without spin–orbit coupling or phonons, as the bare bands' conductivity masses, averaged over each edge's carriers at 300 K", "program": "The DFT code and BoltzTraP2 26.3.1"}, "notes": ["A carrier's mass is the harmonic mean over directions.", "The distance to the next band is the least at one k-point, among the states within 0.1 eV of the edge.", "A density-of-states mass gives the effective density of states at 300 K, and can lie under the conductivity mass where a band isn't parabolic.", "Spin–orbit coupling on its heavy atoms can change the masses markedly.", "Values are capped at 50 mₑ. A heavier mass is only rough, and the interpolation's noise can make it far too light.", "Coordinates of k are in the reciprocal axes of the conventional cell."], "caution": "Some of these results are doubtful; see the notes after them.", "structure": {"cell": {"a": 7.183, "b": 10.227, "c": 11.746, "alpha": 98.48, "beta": 106.91, "gamma": 105.69}, "sites": [["N", "2i", 0.0422, 0.1867, 0.3359], ["H", "2i", 0.0412, 0.4511, 0.1534], ["H", "2i", 0.0485, 0.7779, 0.7325], ["H", "2i", 0.0847, 0.6858, 0.3276], ["H", "2i", 0.1325, 0.5199, 0.7709], ["H", "2i", 0.1706, 0.2823, 0.8511], ["H", "2i", 0.2031, 0.0482, 0.8568], ["H", "2i", 0.1581, 0.7042, 0.0865], ["H", "2i", 0.2049, 0.3818, 0.4659], ["H", "2i", 0.2043, 0.4851, 1.0052], ["H", "2i", 0.2171, 0.8896, 0.9876], ["H", "2i", 0.3035, 0.8838, 0.5057], ["H", "2i", 0.4124, 0.5765, 0.9639], ["H", "2i", 0.4297, 0.7511, 0.1371], ["H", "2i", 0.4509, 0.8697, 0.9767], ["Au", "2i", 0.4879, 0.2848, 0.2618], ["C", "2i", 0.0331, 0.0484, 0.3214], ["C", "2i", 0.0733, 0.1934, 0.7745], ["C", "2i", 0.0704, 0.7883, 0.3266], ["C", "2i", 0.0939, 0.0634, 0.7787], ["C", "2i", 0.1198, 0.5806, 0.8513], ["C", "2i", 0.1751, 0.0296, 0.4231], ["C", "2i", 0.1791, 0.2705, 0.44], ["C", "2i", 0.1956, 0.8988, 0.4268], ["C", "2i", 0.2648, 0.5764, 0.9726], ["C", "2i", 0.2943, 0.8141, 0.9713], ["C", "2i", 0.2902, 0.7147, 0.0559], ["O", "2i", 0.1857, 0.7259, 0.8471], ["S", "2i", 0.311, 0.188, 0.5312], ["Cl", "2i", 0.2096, 0.1989, 0.0828], ["Cl", "2i", 0.2308, 0.6249, 0.5595], ["Cl", "2i", 0.4708, 0.5073, 0.269], ["Cl", "2i", 0.4989, 0.9388, 0.7441]], "relaxed_in": "r²SCAN+rVV10", "starting_structure": "a measured one from the Crystallography Open Database"}, "values": {"electron_mass_mₑ": 29, "electron_masses_by_direction_mₑ": {"at 30° from [111]": 13, "at 5° from [1−10]": 44, "at 13° from [11−1]": "over 50"}, "electron_density_of_states_mass_mₑ": 12, "effective_density_of_conduction_states_at_300_K_per_cm3": 1e+21, "conduction_bottom_at": "zone-boundary point k = (−0.5, 0.5, 0.5)", "distance_to_the_next_conduction_band_eV": 0.07, "hole_mass_mₑ": 45, "hole_masses_by_direction_mₑ": {"at 5° from [110]": 20, "at 28° from [1−10]": "over 50", "at 22° from c": "over 50"}, "hole_density_of_states_mass_mₑ": 13, "effective_density_of_valence_states_at_300_K_per_cm3": 1.2e+21, "valence_top_at": "zone-boundary point k = (0.5, 0, 0)", "distance_to_the_next_valence_band_eV": 0.0}, "ground_state": {"method": "r²SCAN+rVV10", "program": "dft", "energy_above_hull_meV_per_atom": 180, "magnetic_order": "none"}, "notes_on_the_results": {"notes": ["The conduction band comes within 0.02 eV of its bottom at the zone-boundary point k = (0.5, 0, 0) too.", "Electrons, whose edge lies at the zone-boundary point k = (−0.5, 0.5, 0.5): 13.2 mₑ at 30° from [111], 43.9 at 5° from [1−10] and 140 at 13° from [11−1], with a harmonic mean of 28.5. Their band comes within 0.02 eV of that edge at the zone-boundary point k = (0.5, 0, 0), where the gap counts as direct. Their density-of-states mass, with all bands and valleys, is 11.7 mₑ. At the edge's own wavevector, the next band lies 0.14 eV higher. Among the states within 0.1 eV of the edge, that vertical distance falls to about 0.07 eV.", "Holes, whose edge lies at the zone-boundary point k = (0.5, 0, 0): 19.9 mₑ at 5° from [110], 100 at 28° from [1−10] and 180 at 22° from c, with a harmonic mean of 45.5. Their density-of-states mass, with all bands and valleys, is 13.3 mₑ. At the edge's own wavevector, the next band lies 0.08 eV lower. Among the states within 0.1 eV of the edge, that vertical distance falls to zero.", "HSE06 puts the valence top at zone-boundary point k = (0, 0.5, −0.5), so the holes' masses may differ from these.", "A check of the slopes at some points suggests that the interpolation makes the holes about 13% too heavy.", "The remaining notes are on the crystal's structure and ground state.", "In our tests on crystals of molecules, so narrow a gap in r²SCAN+rVV10 was typically 25 to 40% narrower than HSE06's."], "on_the_method": {"known_error": "We have no test on crystals of molecules or on bands as narrow as its electrons' and holes', whose masses depend strongly on the functional, and whose real carriers often hop as small polarons."}}, "run_times": {"this_property": ["r²SCAN+rVV10 single point with band energies, 4 runs (66 atoms, 16 k-points): from 37 s (bands at 108 k-points) to 2.6 min (bands at 320 k-points) on 16 vCPUs, summing to 6.1 min.", "BoltzTraP2, band interpolation and Boltzmann transport (66 atoms, 9 bands, 106 irreducible k-points): 3 s on 4 vCPUs (Intel Xeon).", "Together these used 98 vCPU-minutes."]}}